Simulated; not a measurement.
{"formula": "In3I2Cl", "space_group": "I4/mmm", "property": "effective masses", "method": {"name": "r²SCAN+rVV10 without spin–orbit coupling or phonons, as the bare bands' conductivity masses, averaged over each edge's carriers at 300 K", "program": "The DFT code and BoltzTraP2 26.3.1", "known_error": "In our tests against HSE06 with spin–orbit coupling, r²SCAN's mean masses were 8% off for the electrons of 12 semiconductors and 13% off for the holes of nine, which were mostly too light."}, "notes": ["A carrier's mass is the harmonic mean over directions.", "The distance to the next band is the least at one k-point, among the states within 0.1 eV of the edge.", "Spin–orbit coupling on its heavy atoms can change the masses markedly.", "Coordinates of k are in the reciprocal axes of the conventional cell."], "caution": "The crystal's structure or ground state is in some doubt; see the notes after the results.", "values": {"electron_mass_mₑ": 0.43, "electron_masses_by_direction_mₑ": {"in the ab plane": 0.47, "along c": 0.37}, "electron_density_of_states_mass_mₑ": 1.1, "effective_density_of_conduction_states_at_300_K_per_cm3": 2.8e+19, "conduction_bottom_at": "zone-boundary point k = (0.5, 0, 0.5)", "distance_to_the_next_conduction_band_eV": 0.47, "hole_mass_mₑ": 0.32, "hole_masses_by_direction_mₑ": {"in the ab plane": 0.24, "along c": 1.0}, "hole_density_of_states_mass_mₑ": 0.97, "effective_density_of_valence_states_at_300_K_per_cm3": 2.4e+19, "valence_top_at": "zone-boundary point k = (0.5, 0, 0.5)", "distance_to_the_next_valence_band_eV": 0.36}, "structure": {"cell": {"a": 4.755, "c": 20.009}, "sites": [["In", "2a", 0, 0, 0], ["In", "4e", 0, 0, 0.3445], ["I", "4e", 0, 0, 0.1726], ["Cl", "2b", 0, 0, 0.5]], "relaxed_in": "r²SCAN+rVV10", "starting_structure": "a calculated one from the Alexandria database"}, "ground_state": {"method": "r²SCAN+rVV10", "program": "dft", "energy_above_hull_meV_per_atom": 97, "magnetic_order": "none"}, "notes_on_the_results": {"notes": ["The remaining notes are on the crystal's structure and ground state.", "At its size, the gap in r²SCAN+rVV10 is typically 20 to 40% too narrow, by our tests, and can be under half the real one."]}, "run_times": {"this_property": ["r²SCAN+rVV10 single point with band energies (6 atoms, 75 k-points, bands at 30 k-points): 14 s on 4 vCPUs (Intel Xeon).", "r²SCAN+rVV10 single point with band energies, 5 runs (6 atoms, 75 k-points): from 6 s (bands at 112 k-points) to 12 s (bands at 320 k-points) on 16 vCPUs, summing to 41 s.", "BoltzTraP2, band interpolation and Boltzmann transport (6 atoms, 3 bands, 533 irreducible k-points): 14 s on 4 vCPUs (Intel Xeon).", "Together these used 13 vCPU-minutes."]}}